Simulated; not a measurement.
{"series": "Loss of SiH3 from As(SiH3)Z2 as a radical, in the gas", "what_changes": "the ligand Z, which stays", "about": "These values are gathered from the members' own records, and the series may have further members that aren't given here. A pair of members is compared in the methods that have both. The methods disagree on it if two put it in opposite orders, each by more than any stated margin, and it's otherwise too close to tell if one is within that margin. Signs are counted likewise. A percentage is null where the mean size is within the margin. Agreement between methods doesn't show that they're right.", "quantities": [{"quantity": "the reaction's enthalpy at 298 K, in kJ/mol", "methods_and_checks": ["Single points, in Gaussian bases, on PBE0-D3(BJ) structures, with shared vibrational and spin–orbit terms. CCSD(T) is in a triple-zeta basis, with MP2's correction to quadruple zeta. A member may never have been made. The check that follows covers only the members that are marked as within it. On 36 measured main-group bond enthalpies (nearly all to H, halogens or alkyls, and none of them to Ga or In), ωB97M-V is off by a mean of 10 kJ/mol (3.1%), and passes the marks that were set beforehand."], "members": [{"member": "AsH2(SiH3) (Z = H)", "note": "It's within the check.", "ωB97M-V": 271.5, "PBE0-D3(BJ)": 268.7, "r²SCAN-D4": 258.1, "ωB97M(2)": 276.6, "CCSD(T)": 270.5}, {"member": "AsMe2(SiH3) (Z = Me)", "note": "It's within the check.", "ωB97M-V": 263.4, "PBE0-D3(BJ)": 259.1, "r²SCAN-D4": 247.4, "ωB97M(2)": 269.0, "CCSD(T)": 263.3}, {"member": "As(SiH3)3 (Z = SiH3, silyl)", "note": "It's within the check.", "ωB97M-V": 283.0, "PBE0-D3(BJ)": 279.0, "r²SCAN-D4": 266.0, "ωB97M(2)": 289.0, "CCSD(T)": 283.0}, {"member": "As(SiH3)Cl2 (Z = Cl)", "note": "It's within the check.", "ωB97M-V": 237.0, "PBE0-D3(BJ)": 231.4, "r²SCAN-D4": 219.4, "ωB97M(2)": 241.3, "CCSD(T)": 236.8}], "agreement": {"margin": 4.0, "all methods": {"on_each_member's_sign": {"agree": 4, "disagree": 0}, "on_each_pair's_order": {"agree": 6, "disagree": 0}}, "PBE0-D3(BJ) against ωB97M-V": {"on_each_member's_sign": {"agree": 4, "disagree": 0}, "on_each_pair's_order": {"agree": 6, "disagree": 0}, "mean_difference": -4.17, "mean_absolute_difference_as_percent_of_the_mean_size": 1.6, "mean_absolute_difference_in_changes_between_members_as_percent_of_their_mean_size": 6.0}, "r²SCAN-D4 against ωB97M-V": {"on_each_member's_sign": {"agree": 4, "disagree": 0}, "on_each_pair's_order": {"agree": 6, "disagree": 0}, "mean_difference": -16.0, "mean_absolute_difference_as_percent_of_the_mean_size": 6.1, "mean_absolute_difference_in_changes_between_members_as_percent_of_their_mean_size": 9.3}, "ωB97M(2) against ωB97M-V": {"on_each_member's_sign": {"agree": 4, "disagree": 0}, "on_each_pair's_order": {"agree": 6, "disagree": 0}, "mean_difference": 5.25, "mean_absolute_difference_as_percent_of_the_mean_size": 2.0, "mean_absolute_difference_in_changes_between_members_as_percent_of_their_mean_size": 3.8}, "CCSD(T) against ωB97M-V": {"on_each_member's_sign": {"agree": 4, "disagree": 0}, "on_each_pair's_order": {"agree": 6, "disagree": 0}, "mean_difference": -0.325, "mean_absolute_difference_as_percent_of_the_mean_size": 0.1, "mean_absolute_difference_in_changes_between_members_as_percent_of_their_mean_size": 2.1}}}, {"quantity": "the length of the bond that breaks, in Å", "methods_and_checks": ["Relaxed in PBE0-D3(BJ), in the DFT code. On 33 measured gas-phase bond lengths, PBE0-D3(BJ) is off by a mean of 0.009 Å (0.5%), and passes the marks that were set beforehand."], "members": [{"member": "AsH2(SiH3) (Z = H)", "PBE0-D3(BJ)": 2.365}, {"member": "AsMe2(SiH3) (Z = Me)", "PBE0-D3(BJ)": 2.357}, {"member": "As(SiH3)3 (Z = SiH3, silyl)", "PBE0-D3(BJ)": 2.356}, {"member": "As(SiH3)Cl2 (Z = Cl)", "PBE0-D3(BJ)": 2.395}]}]}